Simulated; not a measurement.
{"formula": "K3NdV2O8", "space_group": "P2_1/m", "property": "infrared spectrum", "method": {"name": "r²SCAN, from the harmonic vibrations at Γ and the Born charges", "program": "our DFT code", "known_error": "In our tests of r²SCAN on 200 measured infrared and Raman lines of 41 crystals, half of the frequencies were within 1.6% and nine in ten within 7%, soft ones worst, but no intensity was compared with a measurement; none of those tests used our PAW files with 4f in the core."}, "notes": ["By symmetry, the optical modes are 26Ag + 16Bg, seen in Raman spectra alone; and 15Au + 24Bu, seen in infrared spectra alone.", "Only a few kinds of bond are examined in naming a mode's motion, so it may also stretch others.", "The lines are at their harmonic, transverse frequencies, and a negative one is imaginary. Stability away from Γ wasn't calculated. Intensities are areas, averaged over directions and for a mole of the formula as it's written. A relative one has the largest as 100, and is null where symmetry forbids the line. Brackets give the direction of the field that is absorbed. Only the main shares of the kinetic energy are given.", "The remaining notes are on the crystal's structure and ground state.", "Nd is calculated as trivalent, with its 4f electrons held in the core, so their moment and levels are left out. Its PAW file is pslibrary's, regenerated with an added f projector that was set by agreement with VASP.", "The gap in r²SCAN is usually too narrow, but the 4f levels that are left out, above all Pr's and Tb's, can really lie inside a wide gap, and make the real one narrower still."], "caution": "Some of these results are doubtful; see the notes after them.", "structure": {"cell": {"a": 7.532, "b": 5.927, "c": 9.912, "beta": 90.72}, "sites": [["K", "2e", 0.0052, 0.25, 0.1911], ["K", "2e", 0.3129, 0.25, 0.9198], ["K", "2e", 0.8643, 0.25, 0.5875], ["Nd", "2e", 0.507, 0.25, 0.2921], ["V", "2e", 0.3062, 0.25, 0.5763], ["V", "2e", 0.7416, 0.25, 0.9134], ["O", "2e", 0.2088, 0.25, 0.4196], ["O", "2e", 0.5266, 0.25, 0.5437], ["O", "2e", 0.6726, 0.25, 0.0779], ["O", "2e", 0.9636, 0.25, 0.9073], ["O", "4f", 0.2497, 0.0129, 0.6652], ["O", "4f", 0.3386, 0.5127, 0.1672]], "relaxed_in": "r²SCAN", "starting_structure": "a calculated one from the Materials Project"}, "values": {"infrared_active_lines": 39, "strongest_line_cm-1": null, "as_calculated_for_the_unstable_structure": {"strongest_line_cm-1": 807, "its_intensity_km_per_mol": 2300, "total_intensity_km_per_mol": 9235, "highest_polar_longitudinal_frequency_cm-1": 940, "lines": [{"frequency_cm-1": -44, "symmetry": "Au (∥ b)", "relative_intensity": 1, "raman_active": false, "kinetic_energy": "O 73%"}, {"frequency_cm-1": 53, "symmetry": "Ag", "relative_intensity": null, "raman_active": true, "kinetic_energy": "O 48%, Nd 27%, K 18%"}, {"frequency_cm-1": 53, "symmetry": "Bg", "relative_intensity": null, "raman_active": true, "kinetic_energy": "O 54%, K 40%"}, {"frequency_cm-1": 61, "symmetry": "Au (∥ b)", "relative_intensity": 1, "raman_active": false, "kinetic_energy": "O 64%, K 33%", "motion": "turns VO₄ groups"}, {"frequency_cm-1": 66, "symmetry": "Bg", "relative_intensity": null, "raman_active": true, "kinetic_energy": "Nd 55%, O 27%"}, {"frequency_cm-1": 74, "symmetry": "Au (∥ b)", "relative_intensity": 3, "raman_active": false, "kinetic_energy": "K 60%, O 36%"}, {"frequency_cm-1": 77, "symmetry": "Bg", "relative_intensity": null, "raman_active": true, "kinetic_energy": "K 58%, O 35%"}, {"frequency_cm-1": 84, "symmetry": "Ag", "relative_intensity": null, "raman_active": true, "kinetic_energy": "K 91%"}, {"frequency_cm-1": 85, "symmetry": "Bu (⊥ b)", "relative_intensity": 2, "raman_active": false, "kinetic_energy": "K 89%"}, {"frequency_cm-1": 85, "symmetry": "Bg", "relative_intensity": null, "raman_active": true, "kinetic_energy": "O 60%, K 33%", "motion": "turns VO₄ groups"}, {"frequency_cm-1": 94, "symmetry": "Bu (⊥ b)", "relative_intensity": 0, "raman_active": false, "kinetic_energy": "K 51%, O 22%, V 22%"}, {"frequency_cm-1": 96, "symmetry": "Au (∥ b)", "relative_intensity": 0, "raman_active": false, "kinetic_energy": "K 78%, O 19%"}, {"frequency_cm-1": 101, "symmetry": "Bg", "relative_intensity": null, "raman_active": true, "kinetic_energy": "K 75%, O 22%"}, {"frequency_cm-1": 105, "symmetry": "Ag", "relative_intensity": null, "raman_active": true, "kinetic_energy": "Nd 29%, K 27%, O 22%"}, {"frequency_cm-1": 110, "symmetry": "Au (∥ b)", "relative_intensity": 0, "raman_active": false, "kinetic_energy": "O 54%, K 31%"}, {"frequency_cm-1": 116, "symmetry": "Ag", "relative_intensity": null, "raman_active": true, "kinetic_energy": "K 72%"}, {"frequency_cm-1": 121, "symmetry": "Ag", "relative_intensity": null, "raman_active": true, "kinetic_energy": "K 45%, Nd 41%"}, {"frequency_cm-1": 121, "symmetry": "Bu (⊥ b)", "relative_intensity": 2, "raman_active": false, "kinetic_energy": "K 68%, O 23%"}, {"frequency_cm-1": 125, "symmetry": "Bg", "relative_intensity": null, "raman_active": true, "kinetic_energy": "O 57%, K 31%"}, {"frequency_cm-1": 126, "symmetry": "Ag", "relative_intensity": null, "raman_active": true, "kinetic_energy": "K 75%"}, {"frequency_cm-1": 131, "symmetry": "Bu (⊥ b)", "relative_intensity": 3, "raman_active": false, "kinetic_energy": "K 57%, Nd 22%, O 18%"}, {"frequency_cm-1": 132, "symmetry": "Au (∥ b)", "relative_intensity": 1, "raman_active": false, "kinetic_energy": "K 67%, O 27%"}, {"frequency_cm-1": 136, "symmetry": "Bg", "relative_intensity": null, "raman_active": true, "kinetic_energy": "K 47%, O 41%"}, {"frequency_cm-1": 137, "symmetry": "Ag", "relative_intensity": null, "raman_active": true, "kinetic_energy": "K 39%, O 37%, Nd 21%"}, {"frequency_cm-1": 141, "symmetry": "Bu (⊥ b)", "relative_intensity": 0, "raman_active": false, "kinetic_energy": "K 71%"}, {"frequency_cm-1": 146, "symmetry": "Ag", "relative_intensity": null, "raman_active": true, "kinetic_energy": "K 63%, O 21%, V 16%"}, {"frequency_cm-1": 150, "symmetry": "Bg", "relative_intensity": null, "raman_active": true, "kinetic_energy": "O 69%, V 22%"}, {"frequency_cm-1": 152, "symmetry": "Bu (⊥ b)", "relative_intensity": 3, "raman_active": false, "kinetic_energy": "K 46%, O 42%"}, {"frequency_cm-1": 152, "symmetry": "Au (∥ b)", "relative_intensity": 9, "raman_active": false, "kinetic_energy": "O 68%, Nd 26%"}, {"frequency_cm-1": 152, "symmetry": "Ag", "relative_intensity": null, "raman_active": true, "kinetic_energy": "O 68%, K 17%"}, {"frequency_cm-1": 161, "symmetry": "Bu (⊥ b)", "relative_intensity": 7, "raman_active": false, "kinetic_energy": "O 48%, K 31%"}, {"frequency_cm-1": 165, "symmetry": "Ag", "relative_intensity": null, "raman_active": true, "kinetic_energy": "K 72%, O 15%"}, {"frequency_cm-1": 175, "symmetry": "Bg", "relative_intensity": null, "raman_active": true, "kinetic_energy": "O 69%, V 19%"}, {"frequency_cm-1": 178, "symmetry": "Bu (⊥ b)", "relative_intensity": 4, "raman_active": false, "kinetic_energy": "K 74%, O 18%"}, {"frequency_cm-1": 179, "symmetry": "Ag", "relative_intensity": null, "raman_active": true, "kinetic_energy": "O 45%, K 23%, V 22%", "motion": "shifts VO₄ groups"}, {"frequency_cm-1": 186, "symmetry": "Bu (⊥ b)", "relative_intensity": 8, "raman_active": false, "kinetic_energy": "K 36%, O 36%, V 16%"}, {"frequency_cm-1": 187, "symmetry": "Ag", "relative_intensity": null, "raman_active": true, "kinetic_energy": "O 40%, K 30%, V 27%"}, {"frequency_cm-1": 187, "symmetry": "Au (∥ b)", "relative_intensity": 4, "raman_active": false, "kinetic_energy": "O 87%", "motion": "turns VO₄ groups"}, {"frequency_cm-1": 188, "symmetry": "Bu (⊥ b)", "relative_intensity": 7, "raman_active": false, "kinetic_energy": "O 38%, V 30%, Nd 22%", "motion": "shifts VO₄ groups"}, {"frequency_cm-1": 209, "symmetry": "Au (∥ b)", "relative_intensity": 8, "raman_active": false, "kinetic_energy": "O 71%, Nd 16%"}, {"frequency_cm-1": 209, "symmetry": "Bu (⊥ b)", "relative_intensity": 8, "raman_active": false, "kinetic_energy": "O 38%, V 27%, Nd 26%", "motion": "shifts VO₄ groups"}, {"frequency_cm-1": 212, "symmetry": "Ag", "relative_intensity": null, "raman_active": true, "kinetic_energy": "O 42%, V 29%, K 21%", "motion": "shifts VO₄ groups"}, {"frequency_cm-1": 213, "symmetry": "Bg", "relative_intensity": null, "raman_active": true, "kinetic_energy": "O 84%", "motion": "turns VO₄ groups"}, {"frequency_cm-1": 217, "symmetry": "Bu (⊥ b)", "relative_intensity": 4, "raman_active": false, "kinetic_energy": "O 73%", "motion": "turns VO₄ groups"}, {"frequency_cm-1": 224, "symmetry": "Ag", "relative_intensity": null, "raman_active": true, "kinetic_energy": "O 51%, Nd 31%, V 16%", "motion": "stretches Nd–O"}, {"frequency_cm-1": 304, "symmetry": "Au (∥ b)", "relative_intensity": 0, "raman_active": false, "kinetic_energy": "O 98%", "motion": "bends VO₄ groups"}, {"frequency_cm-1": 323, "symmetry": "Bg", "relative_intensity": null, "raman_active": true, "kinetic_energy": "O 97%", "motion": "bends VO₄ groups"}, {"frequency_cm-1": 324, "symmetry": "Bu (⊥ b)", "relative_intensity": 1, "raman_active": false, "kinetic_energy": "O 96%", "motion": "bends VO₄ groups"}, {"frequency_cm-1": 328, "symmetry": "Ag", "relative_intensity": null, "raman_active": true, "kinetic_energy": "O 95%", "motion": "bends VO₄ groups"}, {"frequency_cm-1": 336, "symmetry": "Au (∥ b)", "relative_intensity": 2, "raman_active": false, "kinetic_energy": "O 100%", "motion": "bends VO₄ groups"}, {"frequency_cm-1": 341, "symmetry": "Bu (⊥ b)", "relative_intensity": 0, "raman_active": false, "kinetic_energy": "O 81%, V 18%", "motion": "bends VO₄ groups"}, {"frequency_cm-1": 348, "symmetry": "Au (∥ b)", "relative_intensity": 1, "raman_active": false, "kinetic_energy": "O 78%, V 21%", "motion": "bends VO₄ groups"}, {"frequency_cm-1": 350, "symmetry": "Bg", "relative_intensity": null, "raman_active": true, "kinetic_energy": "O 96%", "motion": "bends VO₄ groups"}, {"frequency_cm-1": 358, "symmetry": "Ag", "relative_intensity": null, "raman_active": true, "kinetic_energy": "O 94%", "motion": "bends VO₄ groups"}, {"frequency_cm-1": 368, "symmetry": "Ag", "relative_intensity": null, "raman_active": true, "kinetic_energy": "O 76%, V 23%", "motion": "bends VO₄ groups"}, {"frequency_cm-1": 372, "symmetry": "Bu (⊥ b)", "relative_intensity": 0, "raman_active": false, "kinetic_energy": "O 80%, V 19%", "motion": "bends VO₄ groups"}, {"frequency_cm-1": 381, "symmetry": "Ag", "relative_intensity": null, "raman_active": true, "kinetic_energy": "O 82%", "motion": "bends VO₄ groups"}, {"frequency_cm-1": 381, "symmetry": "Bu (⊥ b)", "relative_intensity": 0, "raman_active": false, "kinetic_energy": "O 76%, V 24%", "motion": "bends VO₄ groups"}, {"frequency_cm-1": 382, "symmetry": "Au (∥ b)", "relative_intensity": 0, "raman_active": false, "kinetic_energy": "O 68%, V 31%", "motion": "bends VO₄ groups"}, {"frequency_cm-1": 386, "symmetry": "Bg", "relative_intensity": null, "raman_active": true, "kinetic_energy": "O 74%, V 24%", "motion": "bends VO₄ groups"}, {"frequency_cm-1": 390, "symmetry": "Ag", "relative_intensity": null, "raman_active": true, "kinetic_energy": "O 85%", "motion": "bends VO₄ groups"}, {"frequency_cm-1": 392, "symmetry": "Bg", "relative_intensity": null, "raman_active": true, "kinetic_energy": "O 84%, V 15%", "motion": "bends VO₄ groups"}, {"frequency_cm-1": 419, "symmetry": "Bu (⊥ b)", "relative_intensity": 4, "raman_active": false, "kinetic_energy": "O 82%, V 18%", "motion": "bends VO₄ groups"}, {"frequency_cm-1": 426, "symmetry": "Bu (⊥ b)", "relative_intensity": 6, "raman_active": false, "kinetic_energy": "O 85%", "motion": "bends VO₄ groups"}, {"frequency_cm-1": 433, "symmetry": "Ag", "relative_intensity": null, "raman_active": true, "kinetic_energy": "O 83%, V 15%", "motion": "bends VO₄ groups"}, {"frequency_cm-1": 781, "symmetry": "Bg", "relative_intensity": null, "raman_active": true, "kinetic_energy": "O 66%, V 34%", "motion": "stretches V–O antisymmetrically"}, {"frequency_cm-1": 781, "symmetry": "Au (∥ b)", "relative_intensity": 88, "raman_active": false, "kinetic_energy": "O 66%, V 34%", "motion": "stretches V–O antisymmetrically"}, {"frequency_cm-1": 786, "symmetry": "Ag", "relative_intensity": null, "raman_active": true, "kinetic_energy": "O 65%, V 35%", "motion": "stretches V–O antisymmetrically"}, {"frequency_cm-1": 806, "symmetry": "Au (∥ b)", "relative_intensity": 34, "raman_active": false, "kinetic_energy": "O 64%, V 36%", "motion": "stretches V–O antisymmetrically"}, {"frequency_cm-1": 807, "symmetry": "Bg", "relative_intensity": null, "raman_active": true, "kinetic_energy": "O 63%, V 36%", "motion": "stretches V–O antisymmetrically"}, {"frequency_cm-1": 807, "symmetry": "Bu (⊥ b)", "relative_intensity": 100, "raman_active": false, "kinetic_energy": "O 67%, V 33%", "motion": "stretches V–O antisymmetrically"}, {"frequency_cm-1": 835, "symmetry": "Bu (⊥ b)", "relative_intensity": 29, "raman_active": false, "kinetic_energy": "O 79%, V 21%", "motion": "stretches V–O"}, {"frequency_cm-1": 838, "symmetry": "Ag", "relative_intensity": null, "raman_active": true, "kinetic_energy": "O 67%, V 33%", "motion": "stretches V–O antisymmetrically"}, {"frequency_cm-1": 849, "symmetry": "Ag", "relative_intensity": null, "raman_active": true, "kinetic_energy": "O 80%, V 20%", "motion": "stretches V–O"}, {"frequency_cm-1": 850, "symmetry": "Bu (⊥ b)", "relative_intensity": 35, "raman_active": false, "kinetic_energy": "O 80%, V 20%", "motion": "stretches V–O"}, {"frequency_cm-1": 867, "symmetry": "Ag", "relative_intensity": null, "raman_active": true, "kinetic_energy": "O 86%", "motion": "stretches V–O"}, {"frequency_cm-1": 877, "symmetry": "Bu (⊥ b)", "relative_intensity": 11, "raman_active": false, "kinetic_energy": "O 88%", "motion": "stretches V–O"}, {"frequency_cm-1": 889, "symmetry": "Ag", "relative_intensity": null, "raman_active": true, "kinetic_energy": "O 93%", "motion": "stretches V–O"}, {"frequency_cm-1": 899, "symmetry": "Bu (⊥ b)", "relative_intensity": 10, "raman_active": false, "kinetic_energy": "O 83%, V 16%", "motion": "stretches V–O"}, {"frequency_cm-1": 907, "symmetry": "Ag", "relative_intensity": null, "raman_active": true, "kinetic_energy": "O 73%, V 27%", "motion": "stretches V–O antisymmetrically"}, {"frequency_cm-1": 921, "symmetry": "Bu (⊥ b)", "relative_intensity": 0, "raman_active": false, "kinetic_energy": "O 74%, V 25%", "motion": "stretches V–O antisymmetrically"}]}}, "ground_state": {"method": "r²SCAN", "program": "our DFT code", "energy_above_hull_meV_per_atom": 0, "magnetic_order_without_4f_moments": "none"}, "notes_on_the_results": {"notes": ["The second strongest line, at 781 cm⁻¹, is 88% as strong as the strongest, so a small error could make them change places. No line or strength counts as a value, since the structure is unstable.", "The Born charges, as means over directions and each element's atoms, are 1.23 for K, 4.44 for Nd, 3.34 for V and −1.85 for O. A line's dipole needn't follow from the mean Born charges, since their principal values run from 3.34 to 5.11 for Nd, from 2.47 to 3.65 for V and from −4.27 to −0.81 for O.", "An imaginary frequency means that in r²SCAN the crystal would distort along that vibration. Moving the atoms along the vibration at 44i cm⁻¹ would lower the space group to P2_1.", "The remaining notes are on the crystal's structure and ground state.", "Learned potentials relaxed some other structures of this formula and put them higher, and DFT didn't calculate them, so one may still be lower."]}, "run_times": {"this_property": ["Our DFT code, r²SCAN DFPT Γ-point phonons, permittivity and Born charges with their ground state (28 atoms, 24 k-points): 39 min on 16 vCPUs (Intel Xeon)."]}}